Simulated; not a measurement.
{"title": "Dissociative adsorption, on bare Al(111): SiCl₄ dissociates at its bond to Cl", "sort": "dissociative adsorption", "process": "Steps of this sort occur in chemical vapour and atomic layer deposition. These molecules and this surface are one of many combinations that were calculated for comparison, and need not be a working process.", "equation": "SiCl₄ → SiCl₃* + Cl*", "notation": "A star marks what is bound to the surface.", "surface": "bare Al(111)", "molecules": ["SiCl₄, silicon tetrachloride"], "series": [{"series": "on several surfaces: SiCl₄ dissociates at its bond to Cl", "what_changes": "the surface", "here": "bare Al(111)"}, {"series": "on bare Al(111): MCl₄ dissociates at its bond to Cl", "what_changes": "the central atom M", "here": "Si"}, {"series": "on bare Al(111): SiL₄ dissociates at its bond to L", "what_changes": "the ligand L", "here": "Cl"}, {"series": "on bare Al(111): a precursor of Si dissociates at its bond to Cl", "what_changes": "the rest of the precursor", "here": "SiCl₄"}], "method": {"slab": "The slab was cut from the bulk crystal, with 4 atomic layers. The lowest 2 are held at the bulk's places. The cell has r²SCAN+rVV10's own lattice constants. For this record DFT relaxed all but the 32 held atoms of the slab's 64 (Al₆₄), in a periodic cell of 11.28 by 11.28 Å at 120° (1.10 nm²) that is 27.5 Å high.", "dft": "Plane-wave PAW DFT in our DFT code, with a cutoff of 510 eV (around which the plane waves fade out), a 3×3 mesh of k-points centred on Γ, Gaussian smearing of 0.2 eV and a dipole correction. Each gas is one molecule in a box, at the same cutoff. Structures were converged on r²SCAN+rVV10's own forces, to 0.03 eV/Å unless a doubt says otherwise, by our optimiser, in which a learned potential only chooses the next point. Each energy is then a single point with a search for lower electronic states, magnetic ones included. The values in rev-vdW-DF2 and RPBE are such single points on r²SCAN+rVV10's structures, and not those methods' own minima or saddles. RPBE has no dispersion term, so can put a state that dispersion binds, as it does a large adsorbed molecule, far too high.", "search": "Paths were searched with the potential PET-MAD (PET-MAD-S 1.6, learned from r²SCAN without spin), with D3(BJ) added. From 6 choices of reacting atoms it relaxed 206 poses with the bonds half made, tried to climb from 33 of them to saddles, and drove the bonds from 20 other starts, and found 34 paths, repeats included. The choices were of these sorts: over one Al atom; with the molecule's Si brought to an Al atom bonded to nine Al, and its Cl to an Al atom bonded to nine Al; with only the ligand brought to an Al atom bonded to nine Al. A second learned potential made 144 further searches for saddles and relaxed 200 poses of the adsorbed gas. The path that is given began as the second potential's proposal. 7 of the lowest paths were then tried in DFT. The record gives one that runs downhill from the gas if there is one, and otherwise the lowest, preferring those without side reactions. Each saddle has a negative curvature in DFT, and was followed down on both sides. A lower path, or another reaction altogether, may exist. Any barrier between the gas and the path's start wasn't searched for in DFT.", "zero_point_terms": "They are harmonic, from the vibrations of 6 atoms at and around the reacting bonds, with all the others held. Each is for r²SCAN+rVV10's own states, and needn't suit a method whose value is between others.", "warnings": "The optimiser's points go through the program's interface for dynamics, which can warn of a trajectory's energy whenever the search jumps to an unrelated structure. A real change of electronic state at a given structure shows against its single point, and is then listed as a doubt."}, "known_errors": ["This sort of step missed our check against measurements. Against 10 barriers from the gas to the dissociation of H₂, CH₄ and NH₃ on elemental metals, derived from experiments, r²SCAN+rVV10 was off by 0.34 eV on average (55% of their mean size), and too low in 9. Of 24 differences over 0.3 eV between those cases, r²SCAN+rVV10 had the right sign in 24, and was off by 0.26 eV (35%) on average. Most of the references are for a rigid face, where ours relaxes. That of H₂ on Ru is on the way in from the gas, where ours is a later saddle. No precursor was checked.", "In 97 random steps of this kind, searched with one potential, a second search with twice the tries found a path more than 0.1 eV lower, or one with no barrier, in 16, where barriers averaged 0.9 eV. Three slower ones hadn't ended, and neither search can find a mechanism that wasn't among its routes.", "On our structures, mostly of non-metals, VASP's single points repeated 133 of r²SCAN+rVV10's barriers to 0.008 eV on average (1% of their mean size), and 159 reaction energies to 0.012 eV (1%). A finer k-mesh moved such values by under 0.01 eV on average (under 1%), and by 0.17 eV at most.", "Energies are electronic ones, extrapolated to no smearing, with no zero-point, thermal or entropy terms and no spin–orbit coupling. They hold for this slab and coverage, and the slab's size wasn't varied for this case."], "reacting_bonds": {"site_and_mechanism": "over one Al atom (as the search began, since a pair that it drew together doesn't meet on the path)", "bonds_to_break": ["Si65–Cl67"], "pairs_that_the_search_drew_together": ["Si65–Al51", "Cl67–Al51"]}, "outcome": "One saddle was found on the path.", "values": [{"quantity": "barrier", "definition": "The energy of the saddle less that of the path's start.", "eV": {"r²SCAN+rVV10": 0.92, "rev-vdW-DF2": 0.69, "RPBE": 1.06}, "agreement": "The slab's 2 methods with dispersion span 0.23 eV, or 25% of r²SCAN+rVV10's value.", "zero_point_term_to_add_eV": {"r²SCAN+rVV10": -0.03}}, {"quantity": "saddle's energy from the gas", "definition": "The energy of the saddle less that of the reactants apart. It's negative where the saddle lies below the gas's level.", "eV": {"r²SCAN+rVV10": 0.56, "rev-vdW-DF2": 0.32, "RPBE": 1.23}, "agreement": "The slab's 2 methods with dispersion agree on the sign, and span 0.24 eV, or 43% of r²SCAN+rVV10's value. RPBE, without dispersion, has the same sign as r²SCAN+rVV10.", "zero_point_term_to_add_eV": {"r²SCAN+rVV10": -0.03}}, {"quantity": "reverse barrier", "definition": "The energy of the saddle less that of the path's end.", "eV": {"r²SCAN+rVV10": 1.57, "rev-vdW-DF2": 1.52, "RPBE": 1.41}, "agreement": "The slab's 2 methods with dispersion span 0.05 eV, or 3% of r²SCAN+rVV10's value.", "zero_point_term_to_add_eV": {"r²SCAN+rVV10": -0.01}}, {"quantity": "largest rise", "definition": "Each method's own largest rise from one state to a later one, between the reactants and the products, among the states that it calculated. In r²SCAN+rVV10 it's from the path's start to the saddle.", "eV": {"r²SCAN+rVV10": 0.92, "rev-vdW-DF2": 0.69, "RPBE": 1.23}, "agreement": "The slab's 2 methods with dispersion span 0.23 eV, or 25% of r²SCAN+rVV10's value.", "zero_point_term_to_add_eV": {"r²SCAN+rVV10": -0.03}}, {"quantity": "adsorption energy", "definition": "The energy of the path's start less that of the reactants apart. It's negative where the gas binds, before it reacts. Only places near the reacting sites were searched.", "eV": {"r²SCAN+rVV10": -0.36, "rev-vdW-DF2": -0.37, "RPBE": 0.17}, "agreement": "The slab's 2 methods with dispersion agree on the sign, and span 0.01 eV, or 3% of r²SCAN+rVV10's value. RPBE, without dispersion, has the opposite sign to r²SCAN+rVV10.", "zero_point_term_to_add_eV": {"r²SCAN+rVV10": 0.01}}, {"quantity": "reaction energy", "definition": "The energy of the path's end less that of the reactants apart. It's negative where the step releases energy. The product is the minimum in which this path ends, and may not be the lowest.", "eV": {"r²SCAN+rVV10": -1.0, "rev-vdW-DF2": -1.19, "RPBE": -0.18}, "agreement": "The slab's 2 methods with dispersion agree on the sign, and span 0.19 eV, or 19% of r²SCAN+rVV10's value. RPBE, without dispersion, has the same sign as r²SCAN+rVV10.", "zero_point_term_to_add_eV": {"r²SCAN+rVV10": -0.02}}, {"quantity": "reaction energy to the lowest product found", "definition": "The same equation's energy, to the lowest product of a separate search over sites and conformers, which a learned potential proposed and DFT relaxed. No path to that product was calculated. This case's series take this value. Its route or site, before it relaxed: with only the ligand brought to an Al atom bonded to nine Al. In it Si65 is bonded to Cl67, Cl68, Cl69 and Al49; Cl66 is bonded to Al51.", "eV": {"r²SCAN+rVV10": -1.06, "rev-vdW-DF2": -1.23, "RPBE": -0.31}, "agreement": "The slab's 2 methods with dispersion agree on the sign, and span 0.17 eV, or 16% of r²SCAN+rVV10's value. RPBE, without dispersion, has the same sign as r²SCAN+rVV10."}], "rate_constants": {"about": "log₁₀ of rates in s⁻¹ over one saddle at one site, by harmonic transition-state theory. Each takes its method's energies, and r²SCAN+rVV10's quantum vibrations of the atoms that the zero-point terms cover, with those under 50 cm⁻¹ raised to that. The spread is that of the methods with dispersion. It isn't the whole error, since tunnelling, other paths, anharmonic motion and the other atoms' entropy are left out. None is given where a barrier is too low for the theory, or from a molecule that the method binds by under 3kT. They haven't been checked against measurements, and aren't rates of growth or etching.", "tables": [{"of": "From the gas over the saddle. It's for a free site and an ideal gas at 1 Torr, and holds while adsorbed molecules mostly desorb again. None is given where they would mostly fill the site.", "rates": [{"celsius": 100, "log10_per_second": {"r²SCAN+rVV10": -6.2, "rev-vdW-DF2": -3.0, "RPBE": -15.2}, "spread_in_decades": 3.2}, {"celsius": 200, "log10_per_second": {"r²SCAN+rVV10": -4.4, "rev-vdW-DF2": -1.9, "RPBE": -11.5}, "spread_in_decades": 2.5}, {"celsius": 300, "log10_per_second": {"r²SCAN+rVV10": -3.2, "rev-vdW-DF2": -1.1, "RPBE": -9.1}, "spread_in_decades": 2.1}, {"celsius": 400, "log10_per_second": {"r²SCAN+rVV10": -2.4, "rev-vdW-DF2": -0.6, "RPBE": -7.4}, "spread_in_decades": 1.8}]}, {"of": "From the path's start over the saddle. The molecule can desorb instead, so this doesn't rank gases by how readily they react.", "rates": [{"celsius": 100, "log10_per_second": {"r²SCAN+rVV10": 0.6, "rev-vdW-DF2": 3.6, "RPBE": null}, "spread_in_decades": 3.0}, {"celsius": 200, "log10_per_second": {"r²SCAN+rVV10": 3.2, "rev-vdW-DF2": 5.6, "RPBE": null}, "spread_in_decades": 2.4}, {"celsius": 300, "log10_per_second": {"r²SCAN+rVV10": 4.8, "rev-vdW-DF2": 6.8, "RPBE": null}, "spread_in_decades": 2.0}, {"celsius": 400, "log10_per_second": {"r²SCAN+rVV10": 6.0, "rev-vdW-DF2": 7.7, "RPBE": null}, "spread_in_decades": 1.7}]}, {"of": "Backwards from the path's end over the saddle.", "rates": [{"celsius": 100, "log10_per_second": {"r²SCAN+rVV10": -8.9, "rev-vdW-DF2": -8.2, "RPBE": -6.8}, "spread_in_decades": 0.7}, {"celsius": 200, "log10_per_second": {"r²SCAN+rVV10": -4.5, "rev-vdW-DF2": -3.9, "RPBE": -2.8}, "spread_in_decades": 0.6}, {"celsius": 300, "log10_per_second": {"r²SCAN+rVV10": -1.5, "rev-vdW-DF2": -1.1, "RPBE": -0.1}, "spread_in_decades": 0.4}, {"celsius": 400, "log10_per_second": {"r²SCAN+rVV10": 0.5, "rev-vdW-DF2": 0.9, "RPBE": 1.7}, "spread_in_decades": 0.4}]}]}, "states": {"about": "All of these are r²SCAN+rVV10's, unless a key names another method. An atom's number is its place in the cell, and a bonded neighbour is any atom within about 1.3 times the sum of the covalent radii, which at a saddle can be a mere contact. Energies count from the surface before the step, with any arriving gas far away. An imaginary wavenumber is from DFT's curvature along a direction that the optimiser's model gave, so its size is a lower limit. Bader's charges are left out where their basins were doubtful, and on a slab with covalent bonds between like atoms, where their signs can mislead. Löwdin's are on another scale, and are too positive by the electrons that their orbitals miss, as their mean shows. Atoms' moments are Hirshfeld's. Where a molecule has no bound empty level, its LUMO is a state of its box. The dipole is the whole cell's, and is positive where its positive end is on top.", "in_order": [{"state": "the surface before the step", "is": "a minimum", "bonded_neighbours_Å": {"Al51": "9 Al at 2.82 to 2.83"}, "loewdin_charges_e": {"Al51": 0.05, "mean of all atoms": 0.05}, "work_function_eV": 4.14, "dipole_e_Å": 0.0}, {"state": "the arriving gas", "is": "a molecule of SiCl₄", "lengths_Å": {"Si65–Cl67": 2.02}, "bonded_neighbours_Å": {"Si65": "Cl69 2.02, Cl68 2.02, Cl67 2.02, Cl66 2.02", "Cl67": "Si65 2.02"}, "bader_charges_e": {"Si65": 3.03, "Cl67": -0.76}, "loewdin_charges_e": {"Si65": 1.19, "Cl67": -0.2, "mean of all atoms": 0.08}, "homo_lumo_gap_eV": {"r²SCAN+rVV10": 7.08}}, {"state": "the path's start", "is": "a minimum", "energy_eV": -0.36, "lengths_Å": {"Si65–Cl67": 2.02, "Si65–Al51": 4.66, "Cl67–Al51": 3.78}, "bonded_neighbours_Å": {"Al51": "9 Al at 2.82 to 2.82", "Si65": "Cl66 2.02, Cl69 2.02, Cl67 2.02, Cl68 2.02", "Cl67": "Si65 2.02"}, "loewdin_charges_e": {"Al51": 0.04, "Si65": 1.17, "Cl67": -0.18, "mean of all atoms": 0.05}, "work_function_eV": 4.0, "dipole_e_Å": 0.08}, {"state": "the saddle", "is": "a saddle", "energy_eV": 0.56, "lengths_Å": {"Si65–Cl67": 2.2, "Si65–Al51": 3.9, "Cl67–Al51": 2.59}, "imaginary_wavenumber_per_cm": 171, "bonded_neighbours_Å": {"Al51": "Cl67 2.59, 9 Al at 2.82 to 2.91", "Si65": "Cl66 2.08, Cl68 2.09, Cl69 2.09, Cl67 2.20", "Cl67": "Si65 2.20, Al51 2.59"}, "loewdin_charges_e": {"Al51": 0.12, "Si65": 0.98, "Cl67": -0.14, "mean of all atoms": 0.05}, "moments_muB": {"cell": 0.34, "Al51": 0.0, "Si65": 0.13, "Cl67": 0.05}, "work_function_eV": 4.76, "dipole_e_Å": -0.4}, {"state": "the path's end", "is": "a minimum", "energy_eV": -1.0, "lengths_Å": {"Si65–Cl67": 3.53, "Si65–Al51": 4.05, "Cl67–Al51": 2.2}, "bonded_neighbours_Å": {"Al51": "Cl67 2.20, 9 Al at 2.83 to 3.06", "Si65": "Cl66 2.06, Cl68 2.06, Cl69 2.18, Al50 2.49", "Cl67": "Al51 2.20"}, "loewdin_charges_e": {"Al51": 0.25, "Si65": 0.8, "Cl67": -0.31, "mean of all atoms": 0.05}, "work_function_eV": 4.9, "dipole_e_Å": -0.49, "other_bonds_since_the_reactants": "Al49–Cl69 and Al50–Si65 formed"}]}, "structures": {"about": "Positions in Å of the reacting groups and the atoms that hold them, with the vacuum along +z. The slab is periodic in its plane, so two bonded atoms may be printed a cell apart. The minima and saddles are r²SCAN+rVV10's.", "the path's start": "Al49 5.64 -3.26 12.91; Al50 4.23 -0.81 12.88; Al51 2.82 1.63 12.88; Si65 4.18 0.83 17.27; Cl66 4.18 0.85 19.29; Cl67 3.04 2.36 16.58; Cl68 6.08 1.04 16.59; Cl69 3.42 -0.92 16.61", "the saddle": "Al49 5.64 -3.26 12.89; Al50 4.23 -0.81 13.04; Al51 2.82 1.63 12.99; Si65 4.02 -0.38 16.11; Cl66 3.78 0.00 18.14; Cl67 2.91 1.44 15.57; Cl68 6.10 -0.34 16.05; Cl69 3.10 -2.25 16.08", "the path's end": "Al49 5.66 -3.28 12.98; Al50 4.23 -0.81 13.03; Al51 2.81 1.65 13.20; Si65 4.52 -1.23 15.47; Cl66 2.89 -1.63 16.67; Cl67 2.72 1.80 15.39; Cl68 5.79 0.02 16.51; Cl69 5.60 -3.13 15.59"}, "run_times": ["search for the step's paths with the learned potential PET-MAD and D3(BJ) (69 atoms): 2,396 s on 16 vCPUs (AMD EPYC).", "first guesses at the step's saddles with the learned potential PET-MAD and D3(BJ) (69 atoms): 344 s on 16 vCPUs (AMD EPYC).", "searches for saddles and their ends with a learned potential, and not DFT, 3 runs (69 atoms): 6 to 86 s each on one shared H100.", "turning groups about their bonds, with no energies: 2 s on 4 vCPUs (AMD EPYC).", "relaxations with a learned potential, and not DFT, 2 runs (69 atoms): 6 to 35 s each on one shared H100.", "checks of the proposed structures with the learned potential PET-MAD and D3(BJ), 2 runs (69 atoms): 21 to 77 s each on 8 vCPUs (AMD EPYC, Intel Xeon).", "r²SCAN+rVV10 relaxation in our DFT code, with the learned potential PET-MAD choosing the steps, 9 runs (64 to 69 atoms): 28 to 241 s each on 16 vCPUs (AMD EPYC, Intel Xeon).", "r²SCAN+rVV10 single point in our DFT code, with a search for lower electronic states, 12 runs (64 to 69 atoms): 97 to 574 s each on 16 vCPUs (AMD EPYC, Intel Xeon, Intel Xeon 6975P-C).", "r²SCAN+rVV10 relaxation of a molecule in our DFT code, with the learned potential PET-MAD choosing the steps (5 atoms): 17 s on 8 vCPUs (AMD EPYC).", "r²SCAN+rVV10 single point of a molecule in our DFT code, with a search for lower electronic states (5 atoms): 17 s on 8 vCPUs (AMD EPYC).", "r²SCAN+rVV10 search for saddles and their ends in our DFT code, with the learned potential PET-MAD choosing the steps (69 atoms): 1,308 s on 16 vCPUs (AMD EPYC).", "search for the lowest product with the learned potential PET-MAD and D3(BJ) (69 atoms): 207 s on 16 vCPUs (Intel Xeon).", "rev-vdW-DF2 single point in our DFT code, with a search for lower electronic states, 2 runs (64 to 69 atoms): 73 to 114 s each on 16 vCPUs (AMD EPYC).", "RPBE single point in our DFT code, with a search for lower electronic states, 2 runs (64 to 69 atoms): 48 to 111 s each on 16 vCPUs (AMD EPYC, Intel Xeon).", "rev-vdW-DF2 single point of a molecule in our DFT code, with a search for lower electronic states (5 atoms): 14 s on 8 vCPUs (AMD EPYC).", "RPBE single point of a molecule in our DFT code, with a search for lower electronic states (5 atoms): 7 s on 8 vCPUs (AMD EPYC).", "rev-vdW-DF2 single points on 3 structures in our DFT code, with a search for lower electronic states (69 atoms): 668 s on 16 vCPUs (Intel Xeon).", "RPBE single points on 3 structures in our DFT code, with a search for lower electronic states (69 atoms): 402 s on 16 vCPUs (AMD EPYC 9755).", "r²SCAN+rVV10 force constants by finite differences in our DFT code, 4 runs (64 to 69 atoms): 80 to 595 s each on 16 vCPUs (AMD EPYC, Intel Xeon).", "r²SCAN+rVV10 force constants by finite differences in our DFT code (5 atoms): 68 s on 8 vCPUs (AMD EPYC)."]}